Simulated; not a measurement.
{"formula": "TiIr2", "space_group": "C2/m", "property": "relaxed structure and formation energy", "method": {"name": "r²SCAN", "program": "dft", "known_error": "On alloys and other crystals with few anions or none in our tests, it missed measured formation enthalpies by 0.05 eV per atom and volumes by 1.5% on average. Its competing phases and elements may have used any of our builds. Put on one zero, their energies agreed within 0.13 meV per atom in nine of ten, but about one magnetic run in fifty ended in another state."}, "notes": ["A learned potential took the relaxation's first steps, and DFT finished it. No distortion of lower symmetry was looked for, except any that an order of spins or orbitals brings, so the crystal may be unstable against one.", "The values with spin–orbit coupling rest on a further run, with no atom moved. All the others leave it out.", "The hull is built from a list of measured and predicted phases of these elements, in the same method. Most of those were relaxed by a learned potential and then loosely by DFT, which in a few left the potential's cell as it was.", "In our tests the cohesive energies of 22 transition metals missed by 0.4 eV per atom on average, and a compound carries its elements' errors in proportion.", "The states at the Fermi level are averaged over about 0.1 eV.", "A label such as Ir1 counts that element's sites, in the structure's order.", "The formation energy is relative to ω-Ti (lower in r²SCAN than its usual form) and fcc Ir."], "structure": {"cell": {"a": 8.587, "b": 3.896, "c": 5.409, "beta": 105.49}, "sites": [["Ti", "4i", 0.3505, 0, 0.1824], ["Ir", "2a", 0, 0, 0], ["Ir", "2c", 0, 0, 0.5], ["Ir", "4i", 0.3246, 0, 0.6719]], "relaxed_in": "r²SCAN", "before_relaxation": {"source": "a calculated one from the Alexandria database", "space_group": "C2/m", "cell": {"a": 8.654, "b": 3.914, "c": 5.446, "beta": 105.71}, "sites": [["Ti", "4i", 0.3501, 0, 0.1823], ["Ir", "2a", 0, 0, 0], ["Ir", "2c", 0, 0, 0.5], ["Ir", "4i", 0.3249, 0, 0.6727]]}}, "values": {"formation_energy_eV_per_atom": -0.812, "energy_above_hull_meV_per_atom": 42, "cohesive_energy_eV_per_atom": 7.12, "band_gap_eV": 0.0, "states_at_fermi_level_per_eV_per_atom": 0.46, "unenhanced_sommerfeld_coefficient_mJ_per_K2_per_mol_of_atoms": 1.07, "density_g_per_cm3": 16.46, "volume_Å3_per_atom": 14.53, "magnetic_order": "none", "formation_energy_with_spin_orbit_eV_per_atom": -0.808, "band_gap_with_spin_orbit_eV": 0.0, "states_at_fermi_level_with_spin_orbit_per_eV_per_atom": 0.48, "dimensions_of_bonding": 3, "is_polar": false, "nearest_neighbours_Å": {"Ti–Ir": 2.66}, "neighbours": {"Ti": "10 Ir at 2.66 to 2.91 Å and 2 Ti at 2.97 Å [cuboctahedron]", "Ir1": "6 Ti (4 at 2.66 and 2 at 2.91 Å) and 6 Ir (2 at 2.70 and 4 at 2.79 Å) [cuboctahedron]", "Ir2": "4 Ti at 2.69 Å and 8 Ir (2 at 2.69, 2 at 2.70 and 4 at 2.77 Å) [cuboctahedron]", "Ir3": "5 Ti at 2.69 to 2.72 Å and 7 Ir at 2.69 to 2.79 Å [cuboctahedron]"}, "lowest_mixture_of_other_formulas": [{"formula": "Ti3Ir5", "space_group": "Cmmm", "share_of_atoms": 0.667, "formation_energy_eV_per_atom": -0.89, "structure_is_from": "Alexandria"}, {"formula": "TiIr3", "space_group": "Pm-3m", "share_of_atoms": 0.333, "formation_energy_eV_per_atom": -0.782, "structure_is_from": "the Materials Project"}], "energy_above_that_mixture_meV_per_atom": 42}, "notes_on_the_results": {"notes": ["Another structure of this formula, one built by analogy with a form of TaIr₂, in space group Cmmm, lies 41 meV per atom below the crystal. That structure has a formation energy of −0.853 eV per atom and 14.5 Å³ per atom, and is listed with 6 atoms in its primitive cell. On its own mesh of k-points, that structure's gap is zero in r²SCAN.", "The relaxed crystal is itself among the listed phases, one from Alexandria.", "No lower state came from starting with parallel spins."]}, "run_times": {"relaxation_and_ground_state": ["The learned potential PET-MAD, first guess at the structure, which DFT may not use (6 atoms): 15 s on 4 vCPUs (AMD EPYC).", "r²SCAN single point, 5 runs (6 atoms): from 5 s (400 k-points, light settings) to 18 s (400 k-points, spin-polarised, light settings) on 4 vCPUs, summing to 50 s.", "r²SCAN relaxation, 2 runs (6 atoms): 24 s (972 k-points, 3 steps) and 32 s (480 k-points, 6 steps) on 4 vCPUs (Intel Xeon).", "r²SCAN single point with band energies (6 atoms, 540 k-points, bands at 614 k-points): 17 s on 4 vCPUs (AMD EPYC 9R45).", "r²SCAN single point with density of states (6 atoms, 240 k-points, 1,920-point k-mesh for the density of states): 17 s on 4 vCPUs (Intel Xeon 6975P-C).", "r²SCAN+SOC single point with density of states (6 atoms, 240 k-points, 1,920-point k-mesh for the density of states): 18 s on 16 vCPUs (AMD EPYC).", "Together these used 15 vCPU-minutes."]}}